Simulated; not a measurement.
{"formula": "Na2Cu2ThSe4", "space_group": "C2/m", "property": "orbital make-up of the electronic states", "method": {"name": "r²SCAN, with Löwdin's projections of the states", "program": "our DFT code", "known_error": "In our tests on 61 crystals, our DFT code and VASP agreed within 0.05 eV on a centre and 1 point on a share nine times in ten, but another choice of orbitals often changes a share by 10 to 60% of itself, and typically moves a centre by 0.1 eV, or by 0.3 for an early metal's d and 0.7 for a metal's p."}, "notes": ["Our DFT code projects the states on free atoms' orbitals, made orthogonal by Löwdin's method, and our own script averages over energy, so counts and shares are approximate.", "A shell's centre is the mean energy of the middle 80% of its filled states, over all its element's atoms, and its marks are the means around their 10% and 90% points. Its count includes its share of the bonds, so a formally empty shell has one too.", "Energies are from the valence-band top, and states are counted down to −12 eV, or −17 for Th 6d and Se 4p. A shell may have gaps between its marks, so its centre is a mean and needn't be a level. Weight in a distant band can pull a mark far out, and the centre too.", "The shares of the highest filled and the lowest empty state are means over any states that are degenerate with them. Those within 0.3 eV can differ, since a flatter band nearby can outweigh that state.", "In reality the 5f states of Th are much changed by spin–orbit coupling and by correlation, which are left out, so their figures are only a rough guide.", "The rest of the states lies in shells that aren't named, such as most elements' outer s, or in no orbital, as between the atoms. Most metals' empty p shells aren't projected on, so their neighbours' counts and shares take in part of that weight.", "The d shell of Th is wide enough to take in part of the neighbours' states, so its weight in the filled states can be too high.", "The f shell of Th is empty in the free atom, so its count is mixed in from other states, and its weight in the filled states depends much on the projection.", "r²SCAN puts the empty f levels of Th too low, so their share of the lowest empty states can be too high.", "These states are calculated without spin–orbit coupling, which would split Se 4p, Th 5f and Th 6d.", "The remaining notes are on the crystal's structure and ground state.", "r²SCAN puts Cu's and Ag's filled d levels too high, so such a compound's gap is typically 0.6 to 1.1 eV too narrow, and can close."], "structure": {"cell": {"a": 14.75, "b": 4.07, "c": 7.648, "beta": 113.65}, "sites": [["Na", "4i", 0.1353, 0, 0.5722], ["Cu", "4i", 0.3136, 0, 0.0035], ["Th", "2a", 0, 0, 0], ["Se", "4i", 0.2137, 0, 0.205], ["Se", "4i", 0.4836, 0, 0.2568]], "relaxed_in": "r²SCAN", "starting_structure": "a calculated one from the Alexandria database"}, "values": {"filled_shells": {"Cu 3d": {"electrons_per_atom": 9.8, "centre_eV": -2.09, "lower_mark_eV": -3.6, "upper_mark_eV": -1.0}, "Th 6d": {"electrons_per_atom": 2.4, "centre_eV": null, "lower_mark_eV": null, "upper_mark_eV": -1.4}, "Th 5f": {"electrons_per_atom": 0.7, "centre_eV": -1.92, "lower_mark_eV": -3.9, "upper_mark_eV": -0.7}, "Se 4p": {"electrons_per_atom": 4.8, "centre_eV": -3.11, "lower_mark_eV": -4.7, "upper_mark_eV": -1.0}}, "shares_within_0.3_eV_of_the_valence_band_top_percent": {"Se 4p": 49, "Cu 3d": 45, "Th 6d": 3, "Th 5f": 2, "the rest": 2}, "shares_within_0.3_eV_of_the_conduction_band_bottom_percent": {"Th 6d": 72, "Se 4p": 12, "Th 5f": 6, "Cu 3d": 2, "the rest": 7}, "shares_of_the_highest_filled_state_percent": {"Se 4p": 54, "Cu 3d": 42, "Th 5f": 4, "the rest": 1}, "shares_of_the_lowest_empty_state_percent": {"Th 6d": 80, "Se 4p": 11, "Cu 3d": 2, "the rest": 7}}, "ground_state": {"method": "r²SCAN", "program": "our DFT code", "energy_above_hull_meV_per_atom": 25, "magnetic_order": "none"}, "notes_on_the_results": {"notes": ["Part of Th 6d lies far down, among the s bands, which pull its lower mark down to −12.2 eV, and can pull its centre too, which comes out at −4.19 eV, so neither is given as a value."]}, "run_times": {"this_property": ["Our DFT code, r²SCAN single point with density of states (9 atoms, 196 k-points, 1,568-point k-mesh for the density of states): 43 s on 16 vCPUs (Intel Xeon)."]}}